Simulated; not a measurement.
{"formula": "GaAlBi2", "space_group": "R3m", "property": "relaxed structure and formation energy", "method": {"name": "r²SCAN+rVV10", "program": "dft", "known_error": "On compounds with a large volume per atom in our tests, it missed measured formation enthalpies by 0.06 eV per atom and volumes by 1.7% on average. Its competing phases and elements may have used one too. Put on one zero, their energies agreed within 0.13 meV per atom in nine of ten, but about one magnetic run in fifty ended in another state."}, "notes": ["A learned potential took the relaxation's first steps, and DFT finished it. No distortion of lower symmetry was looked for, except any that an order of spins or orbitals brings, so the crystal may be unstable against one.", "The hull is built from a list of measured and predicted phases of these elements, in the same method. Most of those were relaxed by a learned potential and then loosely by DFT, which in a few left the potential's cell as it was.", "Without spin–orbit coupling, which lowers free atoms of Tl, Pb, Bi and Po, the cohesive energy is too high.", "A label such as Bi1 counts that element's sites, in the structure's order.", "The formation energy is relative to α-Ga, fcc Al and rhombohedral Bi.", "Our list of phases has no other structure of this formula, so none was compared."], "caution": "Some of these results are doubtful; see the notes after them.", "structure": {"cell": {"a": 4.477, "c": 21.928}, "sites": [["Ga", "3a", 0, 0, 0], ["Al", "3a", 0, 0, 0.4996], ["Bi", "3a", 0, 0, 0.1247], ["Bi", "3a", 0, 0, 0.6251]], "relaxed_in": "r²SCAN+rVV10", "before_relaxation": {"source": "a guess, made by putting other elements into another crystal's structure, and relaxing or resizing it with learned potentials", "space_group": "R3m", "cell": {"a": 4.502, "c": 22.058}, "sites": [["Ga", "3a", 0, 0, 0], ["Al", "3a", 0, 0, 0.4997], ["Bi", "3a", 0, 0, 0.1249], ["Bi", "3a", 0, 0, 0.625]]}}, "values": {"formation_energy_eV_per_atom": 0.018, "energy_above_hull_meV_per_atom": 18, "cohesive_energy_eV_per_atom": 2.95, "band_gap_eV": 0.0, "states_at_fermi_level_per_eV_per_atom": 0.007, "unenhanced_sommerfeld_coefficient_mJ_per_K2_per_mol_of_atoms": 0.016, "density_g_per_cm3": 6.74, "volume_Å3_per_atom": 31.72, "magnetic_order": "none", "formation_energy_with_spin_orbit_eV_per_atom": 0.049, "band_gap_with_spin_orbit_eV": 0.0, "states_at_fermi_level_with_spin_orbit_per_eV_per_atom": 0.05, "dimensions_of_bonding": 3, "is_polar": true, "nearest_neighbours_Å": {"Al–Bi": 2.74, "Ga–Bi": 2.74}, "neighbours": {"Ga": "4 Bi at 2.74 Å [tetrahedron]", "Al": "4 Bi (3 at 2.74 and 1 at 2.75 Å) [tetrahedron]", "Bi1": "1 Ga at 2.74 Å and 3 Al at 2.74 Å", "Bi2": "3 Ga at 2.74 Å and 1 Al at 2.75 Å"}, "lowest_mixture_of_other_formulas": [{"formula": "Bi", "share_of_atoms": 0.5}, {"formula": "Al", "share_of_atoms": 0.25}, {"formula": "Ga", "share_of_atoms": 0.25}], "energy_above_that_mixture_meV_per_atom": 18}, "notes_on_the_results": {"notes": ["The values with spin–orbit coupling rest on a further run, with no atom moved. All the others leave it out. In our tests on four compounds of Pb, formation energies lay 0.12 eV per atom below measured enthalpies on average without the coupling, and 0.03 below with it. The states vary steeply with energy near the Fermi level, so their average can be far from the density at that level itself.", "The states at the Fermi level are averaged over about 0.1 eV. The mesh of k-points doesn't resolve so few, so they and the Sommerfeld coefficient are only rough.", "The relaxed crystal is itself among the listed phases, one built by analogy with a form of GaAlAs₂.", "No moments survive from a start with parallel spins.", "Any gap is under 0.05 eV, as the valence and conduction bands touch or nearly do. They are at most 0.01 eV apart.", "With spin–orbit coupling it has no gap, as the valence and conduction bands overlap by at least 0.21 eV. Without it there is none, as they touch.", "Its bands, in r²SCAN+rVV10, touch or overlap only slightly, and that functional can close a real gap."]}, "run_times": {"relaxation_and_ground_state": ["The learned potential PET-MAD, first guess at the structure, which DFT may not use (4 atoms): 9 s on 4 vCPUs (Intel Xeon).", "r²SCAN+rVV10 single point, 3 runs (4 atoms): from 6 s (256 k-points, light settings) to 9 s (256 k-points, spin-polarised, light settings) on 4 vCPUs (AMD EPYC), summing to 23 s.", "r²SCAN+rVV10 relaxation (4 atoms, 256 k-points, 5 steps): 11 s on 4 vCPUs (AMD EPYC).", "r²SCAN+rVV10 relaxation (4 atoms, 1,728 k-points, 4 steps): 14 s on 16 vCPUs (AMD EPYC).", "r²SCAN+rVV10 single point with band energies, 2 runs (4 atoms, 392 k-points): 10 s (bands at 22 k-points) and 19 s (bands at 180 k-points) on 4 vCPUs (AMD EPYC).", "r²SCAN+rVV10 single point with band energies (4 atoms, 392 k-points, bands at 663 k-points): 15 s on 16 vCPUs (AMD EPYC).", "r²SCAN+rVV10 single point with density of states (4 atoms, 1,323 k-points): 10 s on 16 vCPUs (Intel Xeon).", "r²SCAN+rVV10+SOC single point with density of states (4 atoms, 1,323 k-points): 16 s on 16 vCPUs (AMD EPYC).", "r²SCAN+rVV10+SOC single point with band energies (4 atoms, 1,323 k-points, bands at 8 k-points): 13 s on 16 vCPUs (AMD EPYC).", "Together these used 23 vCPU-minutes."]}}